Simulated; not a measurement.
{"formula": "La2W2C3", "space_group": "C2/m", "property": "plasma frequency and Fermi velocity", "method": {"name": "r²SCAN", "program": "The DFT code and BoltzTraP2 26.3.1", "known_error": "In our tests on 28 metals, its plasma frequencies missed the measured ones by 13% in the median and were mostly too high, most of all in the magnets Fe and FeSn, at 1.7 and 2.6 times the measured."}, "notes": ["BoltzTraP2 interpolated the bands from 1352 irreducible k-points. The sums over the Fermi surface are at 300 K, without spin–orbit coupling. The plasma frequency is Drude's, unscreened. All electrons are taken to have one mean free path λ, which isn't calculated. Correlations that make electrons heavier are left out."], "values": {"plasma_frequency_eV": 3.16, "rms_fermi_velocity_1e5_m_per_s": 4.49, "resistivity_times_mean_free_path_1e-16_ohm_m2": 23.0, "lowest_plasma_frequency_eV": 2.6, "highest_plasma_frequency_eV": 3.7, "resistivity_times_mean_free_path_along_best_axis_1e-16_ohm_m2": 18.3, "resistivity_times_mean_free_path_along_worst_axis_1e-16_ohm_m2": 29.8}, "structure": {"cell": {"a": 12.561, "b": 3.439, "c": 6.021, "beta": 117.32}, "sites": [["La", "4i", 0.3959, 0, 0.1977], ["W", "4i", 0.16, 0, 0.3194], ["C", "2a", 0, 0, 0], ["C", "4i", 0.2549, 0, 0.7213]], "relaxed_in": "r²SCAN", "starting_structure": "a calculated one, made by putting other elements into a structure from the Materials Project or the Crystallography Open Database and relaxing it with the learned potential PET-OMat"}, "ground_state": {"method": "r²SCAN", "program": "dft", "energy_above_hull_meV_per_atom": 24, "magnetic_order": "none"}, "notes_on_the_results": {"notes": ["The plasma frequency is 3.70 eV at 18° from the normal to the bc plane, 3.09 along b and 2.60 at 18° from c, with a root mean square of 3.16. On their own k-mesh, these sums have 0.31 states per eV and atom at the Fermi level.", "The resistivity times λ is 18.3 × 10⁻¹⁶ Ω m² at 17° from the normal to the bc plane, 23.5 along b and 29.8 at 17° from c, with a harmonic mean of 23.0.", "The remaining notes are on the crystal's structure and ground state.", "The crystal lies 24 meV per atom above another structure of this formula, one built by analogy with a form of Pr₂Mo₂C₃, in space group P2_1/c."]}, "run_times": {"this_property": ["r²SCAN single point with band energies, 5 runs (7 atoms, 384 k-points): from 8 s (bands at 176 k-points) to 18 s (bands at 1,352 k-points) on 16 vCPUs, summing to 56 s.", "BoltzTraP2, band interpolation and Boltzmann transport, 3 runs (7 atoms, 3 bands): from 3 s (176 irreducible k-points) to 8 s (1,352 irreducible k-points) on 4 vCPUs (AMD EPYC), summing to 15 s.", "Together these used 16 vCPU-minutes."]}}